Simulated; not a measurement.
{"formula": "Sn3(PO4)F3", "space_group": "R3", "property": "dielectric response", "method": {"name": "r²SCAN perturbation theory, at 0 K", "program": "dft", "known_error": "In our tests against measurements, in r²SCAN, electronic permittivities of main-group and closed-shell compounds were typically 4% too high (65 crystals), and static ones under 20 were 4% off (85, mostly measured at room temperature)."}, "notes": ["The indices and the reflectance, at normal incidence, hold well below the gap and above the vibrations, and the polarisability is by Clausius and Mossotti's relation. A single permittivity is a mean over directions, and the single index and the reflectance follow from the mean electronic permittivity. The principal indices are listed lowest first, and the birefringence is their spread.", "Tensors have x along a and y in the plane of a and b, and a Born tensor is that of the atom at its site's listed position, with a row for each direction of the field. An element's sites are numbered in the structure's order.", "The listed frequencies are harmonic, at Γ and transverse, with each degenerate set given once. Stability away from Γ wasn't calculated.", "The static permittivity is for a cell that keeps its shape, so it leaves out any part from a piezoelectric strain.", "The values leave out spin–orbit coupling.", "The remaining notes are on the crystal's structure and ground state.", "The gap in r²SCAN is typically 20 to 30% too narrow, by our tests."], "structure": {"cell": {"a": 11.954, "c": 4.64}, "sites": [["Sn", "9b", 0.0961, 0.5487, 0], ["P", "3a", 0, 0, 0.8363], ["O", "3a", 0, 0, 0.5009], ["O", "9b", 0.0851, 0.9445, 0.9358], ["F", "9b", 0.1317, 0.3967, 0.0547]], "relaxed_in": "r²SCAN", "starting_structure": "a measured one from the Crystallography Open Database"}, "values": {"static_permittivity": 15.9, "electronic_permittivity": 3.37, "ionic_permittivity": 12.6, "refractive_index": 1.84, "principal_refractive_indices": [1.834, 1.839, 1.839], "birefringence": 0.005, "reflectance_below_the_gap": 0.087, "electronic_polarisability_Å3_per_formula_unit": 20.2, "static_permittivity_tensor": [[18.6, 0, 0], [0, 18.6, 0], [0, 0, 10.6]], "electronic_permittivity_tensor": [[3.38, 0, 0], [0, 3.38, 0], [0, 0, 3.36]], "born_charges_e": [{"site": "Sn", "mean": 3.01, "tensor": [[3.07, 0.41, 0.14], [0.37, 2.87, 0.36], [0.31, 0.28, 3.09]]}, {"site": "P", "mean": 3.77, "tensor": [[3.73, 0.08, 0], [-0.08, 3.73, 0], [0, 0, 3.86]]}, {"site": "O1", "mean": -2.39, "tensor": [[-2.12, 0.06, 0], [-0.06, -2.12, 0], [0, 0, -2.93]]}, {"site": "O2", "mean": -1.95, "tensor": [[-2.12, 0.69, -0.8], [0.6, -1.28, 0.38], [-0.72, 0.52, -2.44]]}, {"site": "F", "mean": -1.53, "tensor": [[-1.45, 0.88, -0.35], [1.09, -2.17, 0.67], [-0.55, 0.7, -0.97]]}], "infrared_active_frequencies_cm-1": [61, 76, 86, 96, 112, 113, 166, 200, 215, 224, 259, 268, 375, 393, 425, 544, 574, 939, 990, 1045], "permittivity_that_each_adds": [5.45, 0.04, 0.62, 0.3, 0.82, 1.69, 0.91, 0.02, 0.24, 0.15, 0.41, 0.81, 0.06, 0.09, 0.53, 0.08, 0.04, 0.04, 0.1, 0.16], "other_optical_frequencies_cm-1": [], "highest_polar_longitudinal_frequency_cm-1": 1086}, "measured": ["Measured: highest zone-centre phonon 1058 cm⁻¹ (powder, FTIR absorption in KBr).", "Measured: size of the birefringence 0.027 (at 546 nm, polarizing microscope with Berek compensator)."], "ground_state": {"method": "r²SCAN", "program": "dft", "energy_above_hull_meV_per_atom": 0, "magnetic_order": "none"}, "notes_on_the_results": {"notes": ["Of the 12.6 that the ions add to the mean permittivity, 5.45 comes from the vibration at 61 cm⁻¹ (kinetic energy 73% Sn and 16% O) and 1.69 from that at 113 cm⁻¹ (50% Sn, 27% F and 19% O). The polar vibrations' mean frequency, weighted by what each adds and taken over inverse squares, is 83 cm⁻¹.", "The lowest optical vibration's kinetic energy is 73% Sn and 16% O, and the highest one's 59% O and 40% P."]}, "run_times": {"this_property": ["r²SCAN DFPT Γ-point phonons, permittivity and Born charges with their ground state (11 atoms, 54 k-points, 96-point k-mesh for the field's response in a reduced basis): 2.3 min on 16 vCPUs (AMD EPYC)."]}}